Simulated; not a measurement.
{"formula": "RbBS3", "space_group": "P2_1/c", "property": "band gap under pressure", "method": {"name": "r²SCAN, from cells of slightly less and more volume with the shape and atoms relaxed, at 0 K", "program": "dft", "known_error": "In our tests of r²SCAN on nine mostly stiff crystals without moments, the gap's dE/d ln V was on average 1.0 eV from the measured one and its dE/dP 7 meV per GPa, though a soft crystal's error per GPa can be many times that."}, "notes": ["The remaining notes are on the crystal's structure and ground state.", "The gap in r²SCAN is typically 20 to 30% too narrow, by our tests."], "caution": "Some of these results are doubtful; see the notes after them.", "structure": {"cell": {"a": 7.128, "b": 11.925, "c": 5.83, "beta": 105.04}, "sites": [["Rb", "4e", 0.2412, 0.0802, 0.2976], ["B", "4e", 0.2084, 0.7317, 0.1839], ["S", "4e", 0.0557, 0.6962, 0.8731], ["S", "4e", 0.31, 0.5972, 0.348], ["S", "4e", 0.4337, 0.6772, 0.6689]], "relaxed_in": "r²SCAN", "starting_structure": "a measured one from the Crystallography Open Database"}, "values": {"gap_slope_with_pressure_meV_per_GPa": -4.8, "gap_slope_with_log_volume_eV": 0.08, "least_direct_gap_slope_with_log_volume_eV": -0.51, "hydrostatic_bulk_modulus_GPa": 16.9}, "ground_state": {"method": "r²SCAN", "program": "dft", "energy_above_hull_meV_per_atom": 0, "band_gap_eV": 2.67, "magnetic_order": "none"}, "notes_on_the_results": {"notes": ["With 2% less and more volume (steps of 0.02 in ln V), and the shape and atoms relaxed, the pressure changes by +0.36 and −0.32 GPa, which is a bulk modulus of 16.9 GPa. Each 1% of volume changes a by 0.41%, b by 0.31% and c by 0.17%, and the angles too.", "The r²SCAN gap changes by −3 meV when squeezed and by 0 meV when stretched, so dE/d ln V is 0.08 eV and dE/dP is −4.8 meV per GPa. The two sides differ, so that slope is rough.", "The least direct gap changes by +10 meV when squeezed and by −11 meV when stretched, so its dE/d ln V is −0.51 eV and its dE/dP is 30.1 meV per GPa.", "A slope of under 1 eV in the volume is within the method's error, so even its sign is unsure."]}, "run_times": {"this_property": ["r²SCAN relaxation in a fixed cell, 9 runs (20 atoms, 80 k-points): from 13 s (2 steps) to 40 s (7 steps) on 16 vCPUs (AMD EPYC), summing to 3.6 min.", "r²SCAN single point with band energies, 3 runs (20 atoms, 24 k-points, bands at 32 k-points): 7 to 9 s each on 16 vCPUs (AMD EPYC), summing to 24 s.", "Together these used 65 vCPU-minutes."]}}